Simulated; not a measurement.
{"formula": "Co4BP3", "space_group": "Pm", "property": "optical response and colour of a metal", "method": {"name": "r²SCAN", "program": "dft", "known_error": "In our tests on 21 metals, its reflectance near 633 nm missed the measured one by 4 percentage points in the median, but by 19 to 28 in copper, TiN and AuAl₂, and in an earlier test by 38 in VN."}, "notes": ["The spectrum is that of independent particles, without local fields or spin–orbit coupling. The free electrons' damping isn't calculated, but taken as 0.1 eV. The transitions between bands are smeared by 0.1 eV, and their lifetimes, which would smooth peaks and dips, are left out.", "A reflectance is a flat surface's at normal incidence, and the colour is that of its mirror reflection in daylight. They and ε are means over polarisations. The film is free-standing and has that mean ε, and the sunlight is AM1.5G. The sphere is far smaller than the wavelength, and a value for a range is a mean over photon energy.", "The lowest plasmon is taken as the first energy at which ε₁ rises through zero with an ε₂ under 2, or under 5 if that zero is sharp. The strongest peak of energy loss can lie far higher. Over 8 eV ε₁ often grazes zero, so the plasmon can be many eV wide, and another zero could have counted. Its energy hasn't been tested against measurement.", "The remaining notes are on the crystal's structure and ground state.", "r²SCAN puts the magnetic metals Cr, Fe and Co too low in energy beside many of their compounds, so one that has been made can seem unstable, most of all where that element is among its competing phases."], "values": {"unscreened_plasma_energy_of_free_electrons_eV": 3.56, "least_unscreened_plasma_energy_over_polarisations_eV": 2.61, "polarisation_of_plasmon_and_onset": "in the direction in which the crystal conducts best", "lowest_plasmon_eV": 22.92, "interband_onset_eV": null, "reflectance_percent": {"450 nm": 45, "550 nm": 50, "633 nm": 50, "650 nm": 50}, "permittivity_at_633_nm": {"ε1": 12, "ε2": 21}, "interband_ε2": {"0.5 eV": 3.5, "0.75 eV": 5.4, "1 eV": 8.5, "1.25 eV": 13, "1.5 eV": 16, "2 eV": 21, "3 eV": 13, "5 eV": 14}, "colour_CIELAB": {"L*": 76, "a*": -2, "b*": 5, "C*": 5}, "sunlight_absorbed_by_an_opaque_piece_percent": 52, "daylight_through_a_10_nm_film_percent": 21, "width_of_hyperbolic_range_eV": 0.15, "absorption_of_a_small_sphere_in_water_um2_per_um3": {"400 to 700 nm": 11, "700 to 1350 nm": 3.1}, "mean_interband_ε2_from_800_to_2500_nm": 9.4}, "structure": {"cell": {"a": 4.873, "b": 3.117, "c": 5.492, "beta": 90.39}, "sites": [["Co", "1a", 0, 0, 0], ["Co", "1a", 0.4953, 0, 0.8911], ["Co", "1b", -0.0019, 0.5, 0.3919], ["Co", "1b", 0.4908, 0.5, 0.4853], ["B", "1a", 0.3042, 0, 0.264], ["P", "1a", 0.8027, 0, 0.61], ["P", "1b", 0.1823, 0.5, 0.77], ["P", "1b", 0.6631, 0.5, 0.1251]], "relaxed_in": "r²SCAN", "starting_structure": "a calculated one from the Open Quantum Materials Database"}, "ground_state": {"method": "r²SCAN", "program": "dft", "energy_above_hull_meV_per_atom": 75, "magnetic_order": "none"}, "notes_on_the_results": {"notes": ["The free electrons' plasma energy is 3.56 eV (4.7 along b, 3.1 nearly perpendicular to the ab plane and 2.6 at 3° from a). The plasmon is given for light polarised in the direction in which the crystal conducts best. That polarisation's ε₁ first rises through zero at 0.89 eV, but with an ε₂ of 8.3 that is too damped to count as a plasmon. The lowest zero that is sharp, or has little loss, is the plasmon at 22.92 eV.", "Up to 8 eV, the mean ε₂ of the transitions between bands has local peaks of 22 at 1.9 eV and 15 at 6.1 eV. For light polarised in the direction in which the crystal conducts best, the ε₂ of the transitions between bands is already over 1 at 0.3 eV, the lowest energy that is looked at, so no onset is given. A clear window, in which it stays under 1 just above the plasmon, is looked for only where the plasmon lies under 5 eV.", "At 633 nm, by axis, ε is 6.2 + 30i perpendicular to the ab plane, 12 + 18i along b and 18 + 16i along a. Depending on the polarisation, the reflectance runs from 47 to 57%, a contrast of 11 points by the unrounded values.", "The absorption of a small sphere of it in water has no strong, clear peak between 0.5 and 5 eV, but rises to 28 μm² per μm³ by 5 eV. The sphere's plasmon needs ε₁ near −3.5 and a small ε₂.", "From 0.64 eV to 0.79 eV the crystal is hyperbolic: ε₁ is negative for one polarisation and positive for another, and in both larger in size than ε₂. The loss matters least at 0.69 eV, where ε is −20 + 9.6i along b and 6.9 + 3.4i at 5° from a. Its lower end is set by the positive ε₁, and just beyond it ε is 3.7 + 3.9i at 3° from a. Its upper end is set by the negative ε₁, and just beyond it ε is −7.4 + 8.2i along b."]}, "run_times": {"this_property": ["r²SCAN single point with independent-particle optics (8 atoms, 672 k-points, 168-point k-mesh for the optics, 93 bands, k·p interpolation between the k-points): 1.8 min on 4 vCPUs (AMD EPYC)."]}}